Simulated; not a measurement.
{"material": "amorphous Si₅₀Al₃₅Sr₁₅ oxynitride with 11% N", "nominal_atomic_percent": {"Al": 13.53, "N": 6.75, "O": 54.61, "Si": 19.32, "Sr": 5.8}, "how_its_cells_were_made": "The learned potential PET-MAD-S 1.6 cooled 6 melts of about 99 atoms (starting temperature 3800 to 4500 K) at 84 to 98 K/ps, with its pressure corrected to DFT's, to 45% of their starting temperature, and then to 300 K in a few ps. VASP, in r²SCAN+rVV10 without spin, then relaxed each glass's atoms and volume at 0 K. Springs kept the hot anions from pairing. So fast a quench leaves more disorder than a real glass has, and the composition may really crystallise or unmix.", "cell": "Number 2 of 6. One cell's values scatter about the glass's.", "atoms_in_the_cell": {"Al": 14, "N": 6, "O": 56, "Si": 19, "Sr": 6}, "structure": {"method": "A learned potential's quench, last relaxed in r²SCAN+rVV10 by our DFT code.", "cubic_cell_side_angstrom": 10.96, "positions_angstrom": {"Al": [[4.49, 7.78, 9.25], [8.68, 3.3, 2.29], [6.4, 4.85, 6.21], [3.53, 7.08, 1.27], [8.98, 6.09, 8.79], [7.83, 10.74, 6.51], [9.98, 2.17, 10.0], [6.04, 2.95, 0.83], [3.33, 5.51, 10.14], [0.22, 10.24, 10.81], [8.59, 2.75, 7.0], [7.45, 8.98, 8.37], [9.11, 5.32, 5.1], [3.46, 1.41, 1.21]], "N": [[1.32, 6.74, 6.62], [5.85, 4.6, 4.4], [5.3, 7.85, 1.11], [9.78, 2.52, 1.05], [6.93, 9.12, 6.51], [4.21, 6.52, 3.05]], "O": [[3.7, 5.55, 5.66], [10.79, 5.0, 5.19], [2.53, 0.14, 8.17], [3.62, 0.87, 10.51], [6.9, 6.7, 3.02], [10.22, 8.87, 0.16], [3.03, 2.72, 8.28], [8.12, 10.57, 8.29], [10.29, 6.81, 1.81], [1.29, 4.05, 7.01], [7.51, 5.29, 9.16], [0.61, 9.45, 5.66], [4.28, 9.57, 9.2], [10.03, 5.36, 7.63], [8.76, 2.55, 8.72], [3.29, 4.07, 3.53], [4.76, 2.41, 1.78], [8.26, 2.19, 3.67], [4.69, 1.1, 7.02], [0.48, 0.14, 1.4], [3.27, 7.23, 10.45], [3.66, 10.74, 2.04], [10.36, 0.46, 9.86], [5.84, 3.95, 7.6], [6.31, 0.17, 2.65], [8.08, 4.24, 6.1], [7.38, 1.51, 6.52], [8.96, 10.85, 5.16], [0.61, 7.4, 3.98], [6.34, 8.18, 9.56], [7.03, 4.07, 1.85], [6.95, 9.95, 0.36], [1.93, 7.64, 1.83], [4.89, 5.78, 9.35], [7.08, 1.56, 0.52], [1.23, 5.11, 2.48], [6.38, 6.53, 6.49], [1.81, 9.83, 10.29], [5.78, 3.52, 10.18], [2.0, 4.87, 9.35], [9.93, 2.19, 5.87], [2.83, 8.08, 5.29], [0.48, 2.71, 9.16], [8.43, 7.57, 7.89], [9.88, 6.41, 10.2], [8.0, 7.56, 0.63], [3.33, 5.08, 0.92], [10.61, 1.25, 3.5], [3.88, 7.46, 7.6], [8.67, 6.99, 5.31], [8.86, 0.07, 1.88], [8.59, 4.79, 3.46], [4.36, 0.13, 4.45], [2.17, 2.64, 1.67], [2.12, 1.44, 6.08], [5.34, 8.93, 3.55]], "Si": [[3.03, 6.84, 6.41], [7.6, 7.57, 6.35], [6.06, 4.67, 9.06], [0.36, 5.35, 6.71], [1.12, 7.98, 5.43], [9.33, 1.34, 4.58], [5.52, 7.53, 2.75], [4.26, 5.27, 4.13], [3.15, 1.42, 7.3], [10.18, 1.07, 1.84], [1.67, 3.55, 8.54], [3.07, 10.55, 9.65], [0.79, 6.71, 2.5], [6.98, 5.1, 3.19], [2.54, 4.17, 2.03], [4.89, 10.45, 3.1], [6.65, 8.34, 0.24], [9.63, 7.43, 0.44], [7.33, 0.2, 1.36]], "Sr": [[1.57, 9.95, 3.23], [5.76, 1.99, 4.71], [1.19, 3.02, 4.66], [0.14, 0.22, 7.42], [4.44, 9.67, 6.4], [6.35, 1.4, 8.91]]}}, "density": {"method": "The volume that VASP's r²SCAN+rVV10 gave after the learned potential's quench.", "known_error": "It was 4% from the measured density (root mean square) in 45 oxide glasses and dense films.", "g_per_cm3": 3.05}, "thermal_conductivity": {"method": "Calculated by the harmonic theory of Allen and Feldman, in r²SCAN+rVV10 without spin, by our plane-wave PAW DFT code. That relaxed the cell's atoms again at its volume, to 0.003 eV/Å, and found its force constants by perturbation theory, at 500 eV and Γ. They were interpolated to 4×4×4 wavevectors, with the long-ranged forces of the Born charges. A mode's diffusivity sums its couplings to the others by the heat flux, and we gave that sum's delta function a Gaussian's standard deviation of 1.4 meV, which is four spacings of the lower half of the modes. The modes have Bose–Einstein statistics, and the structure is frozen at every temperature. Anharmonicity, the long free paths of sound waves, any electrons' heat and a film's interfaces are left out.", "known_error": "It usually reads low, and it failed its check on films. For about 55 bulk oxide glasses at room temperature, it gave a median 0.8 of the measured value, and 0.65 to 1.1 for eight in ten. About a quarter of those were measured as diffusivities, which we multiplied by our own heat capacities. For 19 oxide and nitride films the median was 0.8 too, but that range was 0.5 to 1.6, and it predicted the changes between one laboratory's films no better than assuming none. In–Zn and In–Ga–Zn oxides read 0.45 to 0.75, and no oxide of Hf or Zr could be checked. Other temperatures are nearly unchecked, and the cold values can be much lower still, as Si₃N₄'s was at 100 K.", "at_300_k_w_per_m_k": 0.89, "along_x_y_and_z_at_300_k_w_per_m_k": [0.782, 0.935, 0.953], "by_temperature_w_per_m_k": {"100 K": 0.423, "150 K": 0.601, "200 K": 0.728, "250 K": 0.821, "300 K": 0.89, "400 K": 0.983, "500 K": 1.04, "600 K": 1.08}}, "dielectric_response": {"method": "Perturbation theory in r²SCAN+rVV10 by our DFT code, on a shifted 2×2×2 mesh, with the ions' part from the harmonic modes at Γ. One soft mode can dominate that part in a cell.", "known_error": "These weren't themselves checked against measurements. In 356 oxide cells both constants were a median 2% above those of a method in VASP, whose static constant erred by about 25% against measured oxides. That one was 1.6 to 1.8 times too high for five of nine films with much La or Zr, and only 0.4 to 0.6 of the four highest measured constants, those of Nb₂O₅, SrTa₂O₆, LaLuO₃ and a bismuth borate.", "electronic_dielectric_constant": 2.68, "static_dielectric_constant": 7.53, "mean_born_charges_e": {"Al": 2.66, "N": -2.01, "O": -1.76, "Si": 3.08, "Sr": 2.46}}, "run_times": ["r²SCAN+rVV10 relaxation, perturbation theory with a field and Allen–Feldman sums in our DFT code (101 atoms): 408 s on 16 vCPUs (AMD EPYC)."]}